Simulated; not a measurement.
{"formula": "Zn2InAl2", "space_group": "I4/mmm", "property": "plasma frequency and Fermi velocity", "method": {"name": "r²SCAN", "program": "The DFT code and BoltzTraP2 26.3.1", "known_error": "In our tests on 28 metals, its plasma frequencies missed the measured ones by 13% in the median and were mostly too high, most of all in the magnets Fe and FeSn, at 1.7 and 2.6 times the measured."}, "notes": ["BoltzTraP2 interpolated the bands from 210 irreducible k-points. The sums over the Fermi surface are at 300 K, without spin–orbit coupling. The plasma frequency is Drude's, unscreened. All electrons are taken to have one mean free path λ, which isn't calculated. Correlations that make electrons heavier are left out."], "structure": {"cell": {"a": 3.978, "c": 11.558}, "sites": [["Zn", "4e", 0, 0, 0.3953], ["In", "2a", 0, 0, 0], ["Al", "4d", 0, 0.5, 0.25]], "relaxed_in": "r²SCAN", "starting_structure": "a calculated one from the Open Quantum Materials Database"}, "values": {"plasma_frequency_eV": 8.18, "rms_fermi_velocity_1e5_m_per_s": 14.3, "resistivity_times_mean_free_path_1e-16_ohm_m2": 10.8, "lowest_plasma_frequency_eV": 5.61, "highest_plasma_frequency_eV": 9.2, "resistivity_times_mean_free_path_along_best_axis_1e-16_ohm_m2": 8.62, "resistivity_times_mean_free_path_along_worst_axis_1e-16_ohm_m2": 21.6}, "ground_state": {"method": "r²SCAN", "program": "dft", "energy_above_hull_meV_per_atom": 77, "magnetic_order": "none"}, "notes_on_the_results": {"notes": ["The plasma frequency is 9.20 eV in the ab plane and 5.61 along c, with a root mean square of 8.18. On their own k-mesh, these sums have 0.23 states per eV and atom at the Fermi level.", "The resistivity times λ is 8.62 × 10⁻¹⁶ Ω m² in the ab plane and 21.6 along c, with a harmonic mean of 10.8."]}, "run_times": {"this_property": ["r²SCAN single point with band energies, 3 runs (5 atoms, 512 k-points): from 9 s (bands at 87 k-points) to 17 s (bands at 320 k-points) on 4 vCPUs (AMD EPYC), summing to 36 s.", "BoltzTraP2, band interpolation and Boltzmann transport, 2 runs (5 atoms, 6 bands): 12 s (87 irreducible k-points) and 16 s (210 irreducible k-points) on 4 vCPUs (Intel Xeon).", "Together these used 4.3 vCPU-minutes."]}}